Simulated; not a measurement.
{"formula": "K3ReClF6", "space_group": "P4/mbm", "property": "relaxed structure and formation energy", "method": {"name": "r²SCAN", "program": "dft", "known_error": "On oxides and halides in our tests, it missed measured formation enthalpies by 0.07 eV per atom and volumes by 1% on average. Its competing phases and elements may have used one too. Put on one zero, their energies agreed within 0.13 meV per atom in nine of ten, but about one magnetic run in fifty ended in another state."}, "notes": ["A learned potential took the relaxation's first steps, and DFT finished it. No distortion of lower symmetry was looked for, except any that an order of spins or orbitals brings, so the crystal may be unstable against one.", "The values with spin–orbit coupling rest on a further run, with no atom moved and the spins started along c. All the others leave it out.", "The hull is built from a list of measured and predicted phases of these elements, in the same method. Most of those were relaxed by a learned potential and then loosely by DFT, which in a few left the potential's cell as it was.", "In our tests the cohesive energies of 22 transition metals missed by 0.4 eV per atom on average, and a compound carries its elements' errors in proportion.", "A label such as K1 counts that element's sites, in the structure's order.", "The formation energy is relative to bcc K, hcp Re, Cl₂ molecules and F₂ molecules.", "Our list of phases has no other structure of this formula, so none was compared.", "With spin–orbit coupling a gap in r²SCAN is usually too narrow, so it needn't be nearer the real one than the gap without.", "The magnetic orders were compared without spin–orbit coupling, which is strong on Re, and can change which is lowest.", "r²SCAN can choose the wrong magnetic order, or give one to a crystal that really has none."], "caution": "Some of these results are doubtful; see the notes after them.", "structure": {"cell": {"a": 8.187, "c": 5.991}, "sites": [["K", "2a", 0, 0, 0], ["K", "4h", 0.178, 0.678, 0.5], ["Re", "2d", 0, 0.5, 0], ["Cl", "2b", 0, 0, 0.5], ["F", "4g", 0.1693, 0.6693, 0], ["F", "8k", 0.3859, 0.8859, 0.2427]], "relaxed_in": "r²SCAN", "before_relaxation": {"source": "a calculated one from the Materials Project", "space_group": "P4/mbm", "cell": {"a": 8.435, "c": 6.092}, "sites": [["K", "2a", 0, 0, 0], ["K", "4h", 0.1855, 0.6855, 0.5], ["Re", "2d", 0, 0.5, 0], ["Cl", "2b", 0, 0, 0.5], ["F", "4g", 0.1667, 0.6667, 0], ["F", "8k", 0.3875, 0.8875, 0.2411]]}}, "values": {"formation_energy_eV_per_atom": -2.655, "energy_above_hull_meV_per_atom": 22, "cohesive_energy_eV_per_atom": 4.17, "band_gap_eV": 2.66, "gap_is_direct": false, "least_direct_gap_eV": 4.12, "density_g_per_cm3": 3.75, "volume_Å3_per_atom": 18.25, "magnetic_order": "ferromagnetic", "kind_of_order_is_decided_in_this_method": false, "net_moment_μB_per_formula_unit": 3.0, "formation_energy_with_spin_orbit_eV_per_atom": -2.648, "band_gap_with_spin_orbit_eV": 2.26, "dimensions_of_bonding": 3, "is_polar": false, "nearest_neighbours_Å": {"Re–F": 1.96, "K–F": 2.86, "K–Cl": 3.0}, "neighbours": {"K1": "2 Cl at 3.00 Å and 4 F at 3.04 Å [KCl₂F₄ octahedron; 8 more F at 3.60 Å]", "K2": "8 F (2 at 2.86, 4 at 2.89 and 2 at 3.00 Å) and 2 Cl at 3.01 Å", "Re": "6 F at 1.96 Å [ReF₆ octahedron, angles 85 to 95°]", "Cl": "6 K (2 at 3.00 and 4 at 3.01 Å)", "F1": "1 Re at 1.96 Å and 4 K (2 at 3.00 and 2 at 3.04 Å)", "F2": "1 Re at 1.96 Å and 3 K (1 at 2.86 and 2 at 2.89 Å)"}, "shortest_distances_of_other_pairs_Å": {"K–Re": 3.64}, "lowest_mixture_of_other_formulas": [{"formula": "K2ReF6", "space_group": "P-3m1", "share_of_atoms": 0.818, "formation_energy_eV_per_atom": -2.774, "structure_is_from": "the Materials Project"}, {"formula": "KCl", "space_group": "Fm-3m", "share_of_atoms": 0.182, "formation_energy_eV_per_atom": -2.238, "structure_is_from": "the Materials Project"}], "energy_above_that_mixture_meV_per_atom": 22}, "notes_on_the_results": {"notes": ["Another state ties with parallel spins, which are shown by convention.", "The lowest orders that were compared lie within 1 meV per magnetic atom of each other, so in this method the crystal would order only below about 10 K, if at all, unless other pairs of spins couple more strongly.", "The relaxed crystal is itself among the listed phases, one from the Materials Project, and the Materials Project or the COD lists a sample in its space group.", "The magnetic order is undecided, since the lowest states are too close to rank with confidence.", "The gap depends on the order: in r²SCAN and on the same k-points, another state, with opposed spins and no net moment, has a gap that is 0.06 eV wider.", "The band gap runs from the top of the valence bands at M in the majority spin to the bottom of the conduction bands at Γ in the other. The least direct gap within one spin lies at Γ.", "Without a U, the gap in r²SCAN of a compound with moments on an open d shell can be several times too narrow."]}, "run_times": {"relaxation_and_ground_state": ["r²SCAN single point, 6 runs (22 atoms): from 12 s (24 k-points, light settings) to 20 s (24 k-points, spin-polarised) on 4 vCPUs (AMD EPYC), summing to 1.7 min.", "r²SCAN single point, 7 runs (spin-polarised): from 8 s (44 atoms, 18 k-points, light settings) to 26 s (44 atoms, 64 k-points) on 16 vCPUs (AMD EPYC), summing to 98 s.", "r²SCAN relaxation (22 atoms, 24 k-points, spin-polarised, 5 steps): 11 s on 16 vCPUs (AMD EPYC).", "r²SCAN single point with band energies, 3 runs (22 atoms, spin-polarised): from 10 s (16 k-points, bands at 13 k-points) to 25 s (128 k-points, bands at 58 k-points) on 16 vCPUs (AMD EPYC), summing to 53 s.", "r²SCAN+SOC single point with band energies, 2 runs (22 atoms, 16 k-points): 68 s (bands at 13 k-points) and 7.3 min (with a search for the band edges over many further k-points) on 16 vCPUs (AMD EPYC).", "Together these used 3.1 vCPU-hours."]}}